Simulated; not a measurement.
{"formula": "Bi3CmS6", "space_group": "P2_1/m", "property": "relaxed structure and formation energy", "method": {"name": "r²SCAN+rVV10", "program": "dft", "known_error": "On compounds of Pa to Cm in our tests, with or without rVV10, it missed over 50 measured formation enthalpies by 0.07 to 0.08 eV per atom and 147 volumes by 2.2% on average."}, "notes": ["DFT took every step of the relaxation. No distortion of lower symmetry was looked for, except any that an order of spins or orbitals brings, so the crystal may be unstable against one.", "The values with spin–orbit coupling rest on a further run, with no atom moved and the spins started along c. All the others leave it out. With Pa to Cm we haven't tested the coupling's effect on the formation energy against measurement, and it can differ much between functionals and between programs.", "The hull is built from a list of measured and predicted phases of these elements, in the same method. Most of those were relaxed by a learned potential and then loosely by DFT, which in a few left the potential's cell as it was.", "In our tests the cohesive energies of Th to Cm missed by up to 1 eV per atom.", "Without spin–orbit coupling, which lowers free atoms of Tl, Pb, Bi and Po, the cohesive energy is too high.", "The density takes Cm's mass number as 247.", "A label such as Bi1 counts that element's sites, in the structure's order.", "Our list of phases has no other structure of this formula, so none was compared.", "Nearly all the compounds of Cm from which the hull is built are copies of like elements' compounds, so a missing competing phase is likelier than usual.", "Curium has no stable isotope, so this crystal is radioactive.", "Its gap is called direct or indirect in the zone of the magnetic cell, which is twice as large as the crystal's primitive cell and folds its bands.", "Without spin–orbit coupling, the gap in r²SCAN+rVV10 of a compound of Pb, Bi or Po can be far wider than the real one, as it is in PbTe and Bi₂Te₃.", "With spin–orbit coupling a gap in r²SCAN+rVV10 is usually too narrow, so it needn't be nearer the real one than the gap without.", "r²SCAN+rVV10 can choose the wrong magnetic order, or give one to a crystal that really has none."], "caution": "Some of these results are doubtful; see the notes after them.", "values": {"formation_energy_eV_per_atom": -0.903, "energy_above_hull_meV_per_atom": 10, "cohesive_energy_eV_per_atom": 3.93, "band_gap_eV": 1.49, "gap_is_direct": false, "least_direct_gap_eV": 1.6, "density_g_per_cm3": 6.99, "volume_Å3_per_atom": 25.35, "magnetic_order": "antiferromagnetic", "kind_of_order_is_decided_in_this_method": true, "net_moment_μB_per_formula_unit": 0.0, "formation_energy_with_spin_orbit_eV_per_atom": -0.801, "band_gap_with_spin_orbit_eV": 0.9, "dimensions_of_bonding": 3, "is_polar": false, "nearest_neighbours_Å": {"Bi–S": 2.64, "Cm–S": 2.85}, "neighbours": {"Bi1": "6 S (3 at 2.68, 2 at 3.01 and 1 at 3.02 Å)", "Bi2": "6 S at 2.64 to 3.06 Å", "Bi3": "7 S at 2.65 to 3.31 Å", "Cm": "8 S at 2.85 to 2.98 Å", "S1": "4 Bi (1 at 2.68, 2 at 2.75 and 1 at 3.31 Å)", "S2": "4 Bi (2 at 2.68, 1 at 2.95 and 1 at 3.02 Å)", "S3": "3 Cm (2 at 2.85 and 1 at 2.93 Å) and 2 Bi at 2.98 Å", "S4": "3 Bi (1 at 2.66 and 2 at 3.06 Å) and 2 Cm at 2.98 Å", "S5": "3 Bi (2 at 2.64 and 1 at 3.03 Å) and 1 Cm at 2.96 Å", "S6": "3 Bi (1 at 2.65 and 2 at 3.01 Å) and 2 Cm at 2.96 Å"}, "shortest_distances_of_other_pairs_Å": {"Bi–Bi": 3.97, "Cm–Cm": 3.97}, "lowest_mixture_of_other_formulas": [{"formula": "Bi2S3", "space_group": "Pnma", "share_of_atoms": 0.75, "formation_energy_eV_per_atom": -0.454, "structure_is_from": "the Materials Project"}, {"formula": "Cm2S3", "space_group": "Pnma", "share_of_atoms": 0.25, "formation_energy_eV_per_atom": -2.291, "structure_is_by_analogy": true}], "energy_above_that_mixture_meV_per_atom": 10}, "structure": {"cell": {"a": 11.445, "b": 3.971, "c": 11.586, "beta": 105.66}, "sites": [["Bi", "2e", 0.0719, 0.25, 0.1659], ["Bi", "2e", 0.3454, 0.25, 0.9096], ["Bi", "2e", 0.8084, 0.25, 0.5152], ["Cm", "2e", 0.4614, 0.25, 0.313], ["S", "2e", 0.0308, 0.25, 0.3827], ["S", "2e", 0.0874, 0.25, 0.9099], ["S", "2e", 0.3927, 0.25, 0.5391], ["S", "2e", 0.5694, 0.25, 0.8842], ["S", "2e", 0.6938, 0.25, 0.2469], ["S", "2e", 0.7356, 0.25, 0.7135]], "relaxed_in": "r²SCAN+rVV10", "before_relaxation": {"source": "a guess, made by putting other elements into another crystal's structure, with its cell estimated from like compounds, by learned potentials and a fit to DFT's volumes", "space_group": "P2_1/m", "cell": {"a": 11.609, "b": 3.99, "c": 11.648, "beta": 106.18}, "sites": [["Bi", "2e", 0.0699, 0.25, 0.1656], ["Bi", "2e", 0.3463, 0.25, 0.9071], ["Bi", "2e", 0.8022, 0.25, 0.5191], ["Cm", "2e", 0.4609, 0.25, 0.3122], ["S", "2e", 0.0368, 0.25, 0.3851], ["S", "2e", 0.0877, 0.25, 0.9107], ["S", "2e", 0.3956, 0.25, 0.5376], ["S", "2e", 0.5678, 0.25, 0.8855], ["S", "2e", 0.6907, 0.25, 0.2498], ["S", "2e", 0.7337, 0.25, 0.7189]]}}, "notes_on_the_results": {"notes": ["Through its 6 S, Bi1 shares edges with 6 Bi and 1 Cm, and corners with 4 Bi (Bi–S–Bi 109 to 142°) and 2 Cm. Through its 6 S, Bi2 shares edges with 4 Bi and 3 Cm, and corners with 5 Bi (Bi–S–Bi 109 to 131°) and 2 Cm. Through its 7 S, Bi3 shares a face with 1 Cm, edges with 6 Bi and 2 Cm, and corners with 3 Bi and 2 Cm. Through its 8 S, Cm shares faces with 1 Bi and 2 Cm, edges with 6 Bi and 2 Cm, and corners with 6 Bi.", "The formation energy is relative to rhombohedral Bi, antiferromagnetic distorted double hcp Cm and orthorhombic S₈.", "The relaxed crystal is itself among the listed phases, one built by analogy with a form of SmBi₃S₆.", "Its band edges weren't searched for again with spin–orbit coupling, so its gap with that may be too wide."]}, "run_times": {"relaxation_and_ground_state": ["r²SCAN+rVV10 single point, 13 runs (spin-polarised): from 30 s (20 atoms, 20 k-points, light settings) to 97 s (40 atoms, 12 k-points, light settings) on 16 vCPUs (Intel Xeon), summing to 13 min.", "r²SCAN+rVV10 relaxation, 3 runs (spin-polarised): from 2.6 min (20 atoms, 80 k-points, 2 steps) to 14 min (40 atoms, 40 k-points, 4 steps) on 16 vCPUs (Intel Xeon), summing to 22 min.", "r²SCAN+rVV10 single point with band energies, 3 runs (40 atoms, spin-polarised): from 3.9 min (8 k-points, bands at 13 k-points) to 10 min (40 k-points, bands at 60 k-points) on 16 vCPUs (Intel Xeon), summing to 22 min.", "r²SCAN+rVV10+SOC single point with band energies (40 atoms, 8 k-points, bands at 13 k-points): 28 min on 16 vCPUs (Intel Xeon).", "Together these used 23 vCPU-hours."]}}